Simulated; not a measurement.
{"formula": "Eu2TiSbO7", "space_group": "Ima2", "property": "band gap", "method": {"name": "HSE06, without phonons or spin–orbit coupling", "program": "dft", "known_error": "In our tests HSE06 and r²SCAN disagreed on which magnets are half-metals, as on Co₂MnSi and Co₂FeSi, and we have no test of one spin's gap against measurement."}, "notes": ["HSE06 exaggerates a metal's splitting of the spins, and can make a half-metal of one that really has no such gap, or no moments.", "The calculation keeps the crystal's symmetry, so it could miss a gap that needs orbitals or charges to order, or atoms to pair.", "The remaining notes are on the crystal's structure and ground state.", "r²SCAN can make the volume of a compound of divalent Eu 5% too small. It also binds trivalent Eu too weakly, by about 0.6 eV for each Eu atom beyond its usual error, in our test against measurement.", "r²SCAN can choose the wrong magnetic order in a metal."], "caution": "The crystal's structure or ground state is in some doubt; see the notes after the results.", "values": {"band_gap_eV": 0.0, "gap_of_one_spin_eV": 4.41}, "structure": {"cell": {"a": 7.37, "b": 10.399, "c": 7.38}, "sites": [["Eu", "4a", 0, 0, 0], ["Eu", "4b", 0.25, 0.2496, 0.2515], ["Ti", "4b", 0.25, 0.7448, 0.7341], ["Sb", "4a", 0, 0, 0.5016], ["O", "4b", 0.25, 0.0758, 0.5014], ["O", "4b", 0.25, 0.1252, 0.001], ["O", "4b", 0.25, 0.6816, 0.5045], ["O", "8c", 0.0526, 0.6244, 0.805], ["O", "8c", 0.0534, 0.625, 0.1973]], "relaxed_in": "r²SCAN", "starting_structure": "a guess, made by putting other elements into another crystal's structure, and relaxing or resizing it with learned potentials"}, "ground_state": {"method": "r²SCAN", "program": "dft", "energy_above_hull_meV_per_atom": 0, "band_gap_eV": 0.0, "band_gap_with_spin_orbit_eV": 0.0, "magnetic_order": "ferromagnetic"}, "notes_on_the_results": {"notes": ["The bands touch, cross or nearly do, so any gap is under 0.05 eV.", "The band edges aren't followed once the gap has closed, so how far the bands overlap or have crossed is unknown.", "It is a half-metal in HSE06: the minority spin has a gap of 4.41 eV, with the Fermi level about 3.9 eV above the gap's lower edge.", "In r²SCAN it is a half-metal too.", "The remaining notes are on the crystal's structure and ground state.", "Its Eu has a moment of about 6 μB, which marks it as trivalent, or nearly so. The real trivalent ion has no moment in its ground state, since its orbital moment, which is left out here, cancels its spin. r²SCAN also puts its one empty majority-spin 4f level at or just above the Fermi level, which closes any real gap or makes it far too narrow.", "The ground state's Fermi level lies about 0.1 eV above a gap of about 0.3 eV, with 2 electrons between them for every 22 atoms. r²SCAN puts europium's filled 4f states too high, which often closes a gap, and then makes its magnetic order unreliable. In that functional the crystal's electrons nearly fill whole bands, so the real one may well be a semiconductor."]}, "run_times": {"this_property": ["HSE06 single point with band energies (22 atoms, 4×4×4 k-mesh, bands at 6 k-points, spin-polarised): 41 min on 16 vCPUs (Intel Xeon).", "PBEsol+U single point, 2 runs (22 atoms, 2×2×2 k-mesh, spin-polarised): 51 to 69 s each on 4 vCPUs (Intel Xeon).", "PBEsol+U search for the lowest filling of the orbitals (22 atoms, 2×2×2 k-mesh, spin-polarised, light settings): 4.0 min on 4 vCPUs (Intel Xeon).", "HSE06 single point with band energies, with its SCF unconverged, 2 runs (22 atoms, 4×4×4 k-mesh, bands at 6 k-points, spin-polarised): 2.5 to 4.2 min each on 32 vCPUs.", "Together these used 15 vCPU-hours."]}}